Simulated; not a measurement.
{"formula": "ThHfN2Se", "space_group": "P2_1/m", "property": "refractive index and optical absorption", "method": {"name": "r²SCAN by independent particles, moved to HSE06's gap, without excitons, local fields, phonons or spin–orbit coupling", "program": "dft", "known_error": "In our tests on 54 crystals with direct gaps over 1.2 eV, it missed the refractive index measured below the gap by 3% on average, while Abbe numbers were about a quarter too high, and absorption near the edge was often only half the measured."}, "notes": ["The onsets share the error of HSE06's gap. In our tests on 150 semiconductors to which it gave 1 to 4 eV, HSE06 missed the measured gap by 0.3 eV on average, and was up to about 1 eV too narrow in ionic ones.", "The remaining notes are on the crystal's structure and ground state.", "The gap in r²SCAN is typically 20 to 30% too narrow, by our tests."], "values": {"refractive_index_at_long_wavelengths": 2.54, "electronic_permittivity": 6.45, "refractive_index_at_589_nm": 2.68, "refractive_index_at_589_nm_by_polarisation": {"at 12° from a": 2.6, "along b": 2.69, "at 39° from c": 2.76}, "birefringence_at_long_wavelengths": 0.134, "birefringence_at_589_nm": 0.159, "abbe_number": 14, "onset_of_direct_absorption_at_1_per_μm_eV": 3.57, "onset_above_band_gap_eV": 0.46, "onset_of_direct_absorption_at_10_per_μm_eV": 3.88, "direct_absorption_at_589_nm_per_μm": 0, "efficiency_of_an_ideal_solar_cell_0.5_μm_thick_by_direct_absorption_percent": 0.9}, "structure": {"cell": {"a": 7.193, "b": 4.138, "c": 7.718, "beta": 117.47}, "sites": [["Th", "2e", 0.2301, 0.25, 0.0512], ["Hf", "2e", 0.6868, 0.25, 0.5553], ["N", "2e", 0.3655, 0.25, 0.4025], ["N", "2e", 0.8627, 0.25, 0.8644], ["Se", "2e", 0.7379, 0.25, 0.2381]], "relaxed_in": "r²SCAN", "starting_structure": "a calculated one from the Alexandria database"}, "ground_state": {"method": "r²SCAN", "program": "dft", "energy_above_hull_meV_per_atom": 44, "magnetic_order": "none"}, "notes_on_the_results": {"notes": ["Every transition is moved up by 0.53 eV, which makes the least direct gap 3.50 eV, as in HSE06. The band gap in HSE06 is 3.11 eV, and without phonons nothing is absorbed between the two.", "The transition across r²SCAN's least direct gap, at Γ, is forbidden or nearly so: its Kane energy 2|p|²/m is under 0.01 eV. The first transition at that point whose mean Kane energy is 1 eV or more lies 0.55 eV higher.", "Some polarisation reaches 1 per μm at 3.55 eV, and at 3.68 eV all of them do, a spread of 0.13 eV. The first polarisation lies along b and the last at 26° from c, 90° apart.", "Up to 11 eV, the mean ε₂, smoothed by 0.1 eV, has a peak of 11 at 5.1 eV.", "Sunlight (AM1.5G) offers 1.3 mA/cm² above the band gap of 3.11 eV, of which a film 500 nm thick on a mirror, with no reflection at its front, absorbs 0.4 by direct transitions. With only the radiative loss of a perfect absorber with that gap, a film's efficiency would be 0.9%. With so indirect a gap a real film also absorbs with a phonon's help, as silicon does, and could be far more efficient."]}, "run_times": {"this_property": ["HSE06 single point with band energies (10 atoms, 48 k-points, bands at 7 k-points): 12 s on 16 vCPUs (AMD EPYC).", "r²SCAN single point with independent-particle optics (10 atoms, 96 k-points, 48-point k-mesh for the optics, 138 bands, k·p interpolation between the k-points): 2.5 min on 4 vCPUs (Intel Xeon).", "r²SCAN single point with independent-particle optics (10 atoms, 96 k-points, 1 k-point for the optics, 53 empty bands): 29 s on 4 vCPUs (Intel Xeon).", "Together these used 15 vCPU-minutes."]}}